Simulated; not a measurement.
{"material": "Pm-3m SrTiO₃(100) on Fm-3m Au(100)", "what": "A dielectric film's permittivity, and the inverse capacitance of its ideal interface, calculated in r²SCAN+rVV10", "check_against_measurements": "The interface capacitance from this method failed its check against measurements, so it is only an ideal, abrupt interface's and shouldn't be taken for a real device's. On six measured capacitors it did worse than guessing, being about 60 m²/F too low for two of amorphous Al₂O₃, for which sapphire stood in, and from 7 too low to 9 too high for the others. The permittivities were far better than guessing, but also missed the bars that were set beforehand: the static one through a few crystals with soft modes, and the electronic one narrowly.", "cell": {"method": "Both lattices are from r²SCAN+rVV10 in VASP, and the electrode is strained to fit the film. This is the pair's smallest fit, whose faces needn't be those that would grow. The learned potential PET-MAD, with D3's dispersion, relaxed 32 placings and chose the endings and how the two lie. r²SCAN+rVV10 in our DFT code then relaxed the stack to 0.01 eV/Å, within any symmetry that it nearly had, and with the electrode's last 3 Å held where that potential left it. The DFT runs have no spin. It wasn't searched for unstable modes, and nothing tests whether the two would react.", "film": {"bulk_lattice_lengths_A": [3.902, 3.902, 3.902], "atoms": 150, "thickness_between_outer_atoms_A": 21.5, "plane_at_the_interface_before_relaxing": "5 Sr and 5 O"}, "electrode": {"bulk_lattice_lengths_A": [4.112, 4.112, 4.112], "atoms": 45, "thickness_between_outer_atoms_A": 8.3, "plane_at_the_interface_before_relaxing": "9 Au", "strain_in_the_plane": "+0.0% and +0.0%"}, "shortest_distance_across": "2.54 Å, from the electrode's Au to the film's O"}, "with_frozen_ions": {"method": "r²SCAN+rVV10, with electrons and then holes drawn in by a charged sheet over the film. The ions are frozen.", "program": "our DFT code", "no_value": "The gate changed the filling of the film's own levels by more than our limit, which is 2% of the added carriers, with both electrons and holes. That says nothing of a real stack's leakage, since this functional's gaps are too narrow and the levels may belong to the film's cut faces."}, "bulk_crystal": {"method": "The dielectric response of the film's bulk crystal in r²SCAN+rVV10, along the film's normal, at 0 K and in a fixed cell", "program": "our DFT code", "known_error": "Against measurements, the electronic value was 5% too high on average (41 crystals). The static one was a median of 5% off (43), but up to 60% too high where a mode is soft, and over three times too high in rutile.", "why_null": "The crystal has an unstable mode at 0 K, and so no static permittivity.", "pressure_at_this_lattice_GPa": -0.8, "static_permittivity": null, "electronic_permittivity": 5.65}, "structure": {"about": "As relaxed above. The first 150 atoms are the film's.", "cell_in_the_plane_A": [[3.902, 7.804], [-7.804, 3.902]], "symbols": "Ti O O Sr O Ti O O Sr O Ti O O Sr O Ti O O Sr O Ti O O Sr O Ti O O Sr O Ti O O Sr O Ti O O Sr O Ti O O Sr O Ti O O Sr O Ti O O Sr O Ti O O Sr O Ti O O Sr O Ti O O Sr O Ti O O Sr O Ti O O Sr O Ti O O Sr O Ti O O Sr O Ti O O Sr O Ti O O Sr O Ti O O Sr O Ti O O Sr O Ti O O Sr O Ti O O Sr O Ti O O Sr O Ti O O Sr O Ti O O Sr O Ti O O Sr O Ti O O Sr O Ti O O Sr O Au Au Au Au Au Au Au Au Au Au Au Au Au Au Au Au Au Au Au Au Au Au Au Au Au Au Au Au Au Au Au Au Au Au Au Au Au Au Au Au Au Au Au Au Au", "positions_A": "-2.05 5.84 38.21; -3.92 5.75 38.31; -1.97 3.80 38.30; -3.98 3.86 36.45; -1.99 5.78 36.38; -2.05 5.83 34.38; -3.94 5.77 34.42; -1.99 3.82 34.43; -3.98 3.86 32.47; -1.99 5.78 32.48; -2.04 5.82 30.49; -3.95 5.78 30.53; -2.00 3.83 30.53; -3.98 3.86 28.56; -2.00 5.79 28.58; -2.03 5.81 26.60; -3.95 5.79 26.63; -2.00 3.84 26.65; -3.98 3.85 24.67; -1.99 5.78 24.69; -2.03 5.81 22.69; -3.96 5.79 22.74; -2.01 3.84 22.72; -3.97 3.85 20.80; -2.01 5.83 20.80; -2.02 5.79 18.76; -3.96 5.79 18.84; -2.01 3.84 18.88; -3.95 3.82 17.02; -1.98 5.76 16.90; -2.05 9.74 38.21; -3.92 9.66 38.31; -1.97 7.70 38.31; -3.98 7.76 36.45; -1.99 9.67 36.38; -2.05 9.73 34.38; -3.94 9.68 34.42; -1.99 7.73 34.42; -3.98 7.77 32.47; -1.99 9.68 32.48; -2.04 9.72 30.50; -3.95 9.68 30.53; -2.00 7.73 30.54; -3.98 7.76 28.56; -2.00 9.68 28.58; -2.03 9.72 26.60; -3.95 9.69 26.63; -2.00 7.74 26.63; -3.98 7.75 24.67; -2.00 9.70 24.69; -2.03 9.70 22.70; -3.96 9.69 22.74; -2.00 7.75 22.76; -3.97 7.75 20.80; -2.03 9.68 20.78; -2.01 9.70 18.77; -3.96 9.69 18.79; -2.01 7.75 18.79; -4.00 7.73 17.04; -1.99 9.77 16.85; -5.95 5.84 38.21; -0.01 1.85 38.31; -5.87 3.80 38.30; 3.82 7.76 36.45; -5.89 5.77 36.38; -5.95 5.83 34.38; -0.04 1.87 34.42; -5.89 3.82 34.43; -0.08 -0.04 32.47; -5.90 5.78 32.48; -5.94 5.82 30.49; -0.05 1.88 30.53; -5.90 3.83 30.53; -0.08 -0.04 28.56; -5.90 5.78 28.58; -5.94 5.81 26.60; -0.05 1.88 26.63; -5.90 3.84 26.64; -0.07 -0.05 24.67; -5.90 5.79 24.69; -5.93 5.80 22.70; -0.06 1.89 22.75; -5.91 3.84 22.73; -0.07 -0.06 20.80; -5.91 5.79 20.80; -5.92 5.79 18.76; -0.06 1.89 18.83; -5.91 3.84 18.86; -7.84 3.85 17.04; -5.91 5.79 16.90; 1.85 5.84 38.21; -0.01 5.75 38.30; -5.87 7.70 38.30; -0.08 3.86 36.45; 1.91 5.77 36.38; 1.86 5.83 34.38; -0.04 5.77 34.43; -5.89 7.73 34.43; -0.08 3.86 32.47; 1.91 5.78 32.48; 1.86 5.82 30.50; -0.05 5.78 30.53; 1.91 3.83 30.53; -0.08 3.86 28.56; 1.91 5.79 28.58; 1.87 5.81 26.61; -0.05 5.79 26.64; 1.90 3.84 26.64; -0.07 3.85 24.67; 1.89 5.78 24.68; 1.88 5.80 22.71; -0.05 5.79 22.73; 1.90 3.84 22.73; -0.07 3.85 20.80; 1.91 5.81 20.77; 1.88 5.79 18.78; -0.05 5.80 18.84; -5.91 7.74 18.85; -0.08 3.87 17.02; 1.87 5.72 16.84; -2.05 1.93 38.21; -3.92 1.85 38.30; 1.93 7.70 38.31; -0.08 7.76 36.45; -1.99 1.87 36.38; -2.05 1.93 34.38; -3.94 1.87 34.43; 1.91 7.73 34.42; -0.08 7.77 32.47; -2.00 1.88 32.48; -2.04 1.92 30.49; -3.95 1.88 30.53; 1.90 7.73 30.54; -0.08 7.76 28.56; -2.00 1.87 28.58; -2.04 1.91 26.60; -3.95 1.88 26.64; 1.90 7.74 26.63; -0.07 7.76 24.67; -2.01 1.90 24.69; -2.03 1.90 22.69; -3.96 1.89 22.73; 1.89 7.74 22.75; -0.07 7.75 20.80; -2.00 1.85 20.80; -2.01 1.90 18.76; -0.07 9.69 18.85; 1.89 7.73 18.79; -0.06 7.75 17.03; -2.05 1.92 16.90; -0.71 6.48 6.00; 1.24 7.13 8.04; -0.72 6.48 10.07; 1.23 7.10 12.11; -0.75 6.48 14.11; 0.59 9.08 6.00; -1.36 1.93 8.04; 0.59 9.08 10.07; -1.36 1.95 12.06; 0.62 9.09 14.11; -2.01 3.88 6.00; -0.06 4.53 8.04; -2.01 3.88 10.07; -0.03 4.54 12.14; -2.01 3.88 14.11; 1.89 5.18 6.00; -3.96 9.73 8.04; 1.89 5.19 10.06; -3.97 9.73 12.12; 1.89 5.23 14.34; 3.19 7.78 6.00; -6.57 4.53 8.04; 3.19 7.78 10.08; -6.54 4.50 12.11; 3.19 7.81 14.02; 0.59 2.58 6.00; -5.26 7.13 8.04; 0.60 2.58 10.07; -5.30 7.17 12.12; 0.59 2.57 14.11; -3.31 7.78 6.00; -1.36 8.43 8.04; -3.31 7.78 10.08; -1.35 8.46 12.10; -3.31 7.76 14.02; -2.01 10.38 6.00; -3.96 3.23 8.04; -2.02 10.38 10.06; -4.00 3.22 12.13; -2.01 10.34 14.31; -4.61 5.18 6.00; -2.66 5.83 8.04; -4.62 5.19 10.07; -2.67 5.81 12.06; -4.62 5.19 14.12"}, "run_times": ["structure search with the learned potential PET-MAD and D3 (195 atoms): 369 s on 16 vCPUs (Intel Xeon).", "r²SCAN+rVV10 relaxation of the stack in our DFT code (195 atoms): 1,544 s on 32 vCPUs (AMD EPYC).", "r²SCAN+rVV10 gating of the stack with frozen ions in our DFT code, 2 runs (195 atoms): 815 to 928 s each on 32 vCPUs (AMD EPYC).", "r²SCAN+rVV10 dielectric response of the bulk crystal in our DFT code (5 atoms): 20 s on 16 vCPUs (AMD EPYC)."]}